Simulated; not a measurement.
{"formula": "Ti0.487Zr0.513S2", "space_group": "P-3m1", "property": "random alloy", "of": {"alloy": "Ti1-xZrxS2", "x": 0.513}, "method": {"name": "r²SCAN+rVV10 on a special quasirandom cell of 117 atoms, at 0 K and without the entropy of mixing; the gap is HSE06's without spin–orbit coupling, self-consistent on one k-point, plus what a dense mesh adds in the end members, and with degenerate band edges averaged", "program": "The DFT code, and icet 4.0 for the arrangement", "known_error": "In our tests on 150 semiconductors to which it gave 1 to 4 eV, HSE06 missed the measured gap by 0.3 eV on average, and was up to about 1 eV too narrow in ionic ones; in 15 alloys, mostly of tetrahedral semiconductors, its bowing was 0.2 eV off on average."}, "notes": ["A point with no name holds a band edge of an end member, and in the alloy may lie on a valley's slope.", "The distances are means over each shared site's 6 nearest atoms.", "The formation energy is relative to ω-Ti (lower in r²SCAN+rVV10 than its usual form), ω-Zr (lower in r²SCAN+rVV10 than its usual form) and orthorhombic S₈.", "Our list of phases has no other structure of this formula, so none was compared.", "Coordinates of k are in the reciprocal axes of the conventional cell."], "values": {"band_gap_eV": 1.18, "band_gap_with_spin_orbit_eV": null, "gap_type": "indirect", "valence_top_at": "near k = (0.06, 0.03, 0)", "conduction_bottom_at": "L", "least_direct_gap_eV": 1.67, "gaps_to_the_conduction_edge_at_other_points_eV": {"near k = (0, 0.35, 0.33)": 1.35}, "bowing_at_this_x_eV": 0.27, "end_members_gaps_in_this_structure_eV": {"TiS2": 0.62, "ZrS2": 1.67}, "mixing_energy_meV_per_atom": 19.4, "interaction_parameter_eV_per_shared_site": 0.233, "formation_energy_eV_per_atom": -1.64, "density_g_per_cm3": 3.51, "volume_Å3_per_atom": 21.14, "volume_above_vegards_law_percent": 0.4, "mean_nearest_neighbour_distances_Å": {"Ti–S": 2.44, "Zr–S": 2.55}}, "structure": {"cell": {"a": 3.552, "c": 5.806}, "sites": [[{"Ti": 0.487, "Zr": 0.513}, "1a", 0, 0, 0], ["S", "2d", "1/3", "2/3", 0.2452]], "relaxed_in": "r²SCAN+rVV10", "starting_structure": "one between the relaxed TiS2 and ZrS2, both begun in the structure of TiS2, which is a measured one from the Crystallography Open Database"}, "ground_state": {"method": "r²SCAN+rVV10", "program": "dft", "energy_above_hull_meV_per_atom": 19}, "notes_on_the_results": {"notes": ["The gap with spin–orbit coupling has no value, since an end member's gap in r²SCAN+rVV10 is too narrow for the coupling's change to be told. Taken as it stands, the coupling's change of 0.00 eV would give 1.18 eV.", "The bowing is of the gap from near k = (0.06, 0.03, 0) to L, which is 0.80 eV in TiS2 and 1.67 in ZrS2.", "The structure is the supercell's average, in TiS2's symmetry, and the atoms lie up to 0.17 Å from its sites. A learned potential took the relaxation's first steps, and DFT finished it."]}, "run_times": {"this_property": ["r²SCAN+rVV10 single point, 9 runs: from 3 s (3 atoms, 243 k-points, light settings) to 25 s (6 atoms, 144 k-points, spin-polarised, light settings) on 4 vCPUs (Intel Xeon), summing to 74 s.", "r²SCAN+rVV10 relaxation, 4 runs (3 atoms): from 10 s (847 k-points, 3 steps) to 51 s (375 k-points, 11 steps) on 4 vCPUs, summing to 94 s.", "r²SCAN+rVV10 relaxation (117 atoms, 2×2×2 k-mesh, 8 steps): 58 min on 16 vCPUs (Intel Xeon).", "r²SCAN+rVV10 single point with band energies, 7 runs (3 atoms): from 3 s (450 k-points, bands at 20 k-points) to 6 s (39 k-points, bands at 6 k-points) on 4 vCPUs, summing to 30 s.", "r²SCAN+rVV10 single point with band energies (117 atoms, 1 k-point, bands at 13 k-points): 11 min on 16 vCPUs (Intel Xeon).", "The learned potential PET-MAD, first guess at the structure, which DFT may not use (3 atoms): 11 s on 4 vCPUs (AMD EPYC).", "The learned potential PET-MAD, relaxations of the shaken end members, with the choice of their supercell (117 atoms): 53 s on 4 vCPUs (AMD EPYC).", "HSE06 single point with band energies, 4 runs (3 atoms, bands at 6 k-points): from 19 s to 30 s (both of those: 39 k-points) on 16 vCPUs, summing to 1.7 min.", "icet and the learned potential PET-MAD, search for a special quasirandom structure, and its relaxation to start DFT from (117 atoms): 68 s on 4 vCPUs (AMD EPYC).", "r²SCAN+rVV10+SOC single point with band energies, 2 runs (3 atoms, 39 k-points, bands at 6 k-points): 16 to 17 s each on 4 vCPUs (Intel Xeon).", "HSE06 single point with unfolded bands (117 atoms, 1 k-point, bands at 4 k-points): 47 min on 32 vCPUs (Intel Xeon).", "Together these used 44 vCPU-hours.", "Its runs, timed or not, include those on its pure end members."]}}